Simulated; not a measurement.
{"formula": "AlP", "space_group": "F-43m", "property": "a dopant's or impurity's charge states, levels and formation energy", "of": {"defect": "Fe on Al's site"}, "series": ["Guests on Al's site in AlP (F-43m)", "Fe on Al's site in different crystals"], "results": {"r²SCAN": {"method": {"name": "r²SCAN supercell at one k-point, searched from several starting structures in PBEsol, corrected for its size, and set against HSE06's band edges, with the energies of the states that are stable or nearly so from a larger supercell of 128 atoms", "program": "VASP 6.6.1 for the supercells and the alignment of the band edges, and our DFT code for the host's permittivities, gap in HSE06 and competing phases, with our own scripts for the search, the relaxations and the size correction", "known_error": "As it's run here, against 45 measured levels of 3d metals on a site (19 in Si or Ge), this method was 0.21 eV off on average, or 17% of the gap (101% at worst), and mostly too high, where guessing mid-gap is 24% off. Any that it didn't find in the gap (8) count as at its edge. That missed our pass mark, since it often mistook the change from one guest to another. As it's run here, 30 levels of 3d metals were 0.19 eV from measured ones on average, or 22% of their mean depth, and mostly too high. Any that it didn't find in the gap (1) count as at its edge. The tests of the method as it's run here weren't blind: the calculation, and our rules for which values count, were refined after results on those cases had been seen, though nothing was fitted to them. With earlier builds and no larger supercell, a blind test passed our mark on 28 levels of Ti to Cu, nearly all in tetrahedral semiconductors, whose depths were 0.18 eV from measured ones on average (21% of the mean depth), though both in gaps of over 3.5 eV were 0.8 eV too high. Formation energies were checked only for 8 interstitial 3d metals in Si, and were 0.43 eV (16%) from measured ones on average, and mostly too low.", "formation_energies": "They are VASP's, all lowered by 0.02 eV, which is our DFT code's difference from it on single points at a charge of 0, each with its own elements. That is because VASP's PAW files here are lighter."}, "values": {"host_band_gap_in_HSE06_eV": 2.28, "stable_charges": [0, -1], "further_charges_may_be_stable": true, "transition_levels": [{"charges": "0/-1", "above_valence_band_eV": 1.54, "below_conduction_band_eV": 0.74}], "formation_energy_with_fermi_level_at_valence_band_top_eV": {"+2": 1.63, "0": 1.5, "-1": 3.04, "-2": 5.79}, "formation_energy_with_fermi_level_in_mid_gap_eV": 1.5, "growth_for_these_energies": {"favours_the_defect": "most", "chemical_potentials_from_elements_at_0_K_eV": {"Fe": -0.08, "Al": -0.68}, "in_equilibrium_with": ["solid FeP from the Materials Project"]}, "unpaired_electrons": {"0": 5, "-1": 4}}, "bader_charges": {"method": "Bader's partition of r²SCAN's density in our DFT code, on VASP's structures and spins, in units of e. They are usually much smaller than formal charges.", "by_the_cell's_charge": {"0": {"guest": 0.96, "atom_that_it_replaces": 2.21, "nearest_neighbours": [{"element": "P", "count": 4, "mean_charge": -1.9, "in_the_perfect_crystal": -2.21}]}, "−1": {"guest": 0.82, "atom_that_it_replaces": 2.21, "nearest_neighbours": [{"element": "P", "count": 4, "mean_charge": -2.01, "in_the_perfect_crystal": -2.21}]}}}, "second_code": {"method": "Our DFT code repeated the stable states in r²SCAN as single points on VASP's structures and spins, with its own PAW files and its own energies of the elements. It then searched each for a lower electronic state, with the spin free and the atoms held. The structures, the band edges, any change in a larger supercell and any hydrogen-like estimate are taken from the first calculation, so those aren't checked.", "levels_above_valence_band": {"(0/−1)": {"VASP_eV": 1.54, "dft_eV": 1.53, "difference_as_percent_of_the_gap": -0.4}}, "formation_energy_from_the_elements_in_mid_gap": {"VASP_eV": 2.12, "dft_eV": 2.1, "difference_as_percent": -1.1}, "search_by_charge": {"0": "It found no state more than 0.05 eV lower.", "−1": "It found no state more than 0.05 eV lower."}}}, "HSE06": {"method": {"name": "HSE06 supercell at one k-point, with the atoms relaxed from where r²SCAN left them after a search in PBEsol, and corrected for its size, with r²SCAN's changes of energy in a larger supercell of 128 atoms", "program": "Our DFT code, after the semilocal runs in VASP 6.6.1, with our own scripts for the search, the relaxations and the size correction", "known_error": "As it's run here, against 45 measured levels of 3d metals on a site (19 in Si or Ge), this method was 0.18 eV off on average, or 16% of the gap (101% at worst), where guessing mid-gap is 24% off. Any that it didn't find in the gap (7) count as at its edge. That missed our pass mark, since it often mistook the change from one guest to another. As it's run here, 30 levels of 3d metals were 0.18 eV from measured ones on average, or 21% of their mean depth. Any that it didn't find in the gap (5) count as at its edge. The tests of the method as it's run here weren't blind: the calculation, and our rules for which values count, were refined after results on those cases had been seen, though nothing was fitted to them."}, "values": {"host_band_gap_eV": 2.28, "stable_charges": [0, -1], "further_charges_may_be_stable": true, "transition_levels": [{"charges": "0/-1", "above_valence_band_eV": 1.18, "below_conduction_band_eV": 1.11}], "capture_of_a_carrier": {"charge_before": -1, "captures": "hole", "zero_phonon_line_eV": 1.18, "relaxation_energy_eV": 0.16, "mean_phonon_energy_meV": 50, "huang_rhys_factor": 3.1, "classical_barrier_to_nonradiative_capture_eV": 1.66, "emission_peak_if_radiative_eV": 1.02, "emission_width_at_300_K_eV": 0.24}}}, "DD-RSH-CAM": {"method": {"name": "DD-RSH-CAM supercell at one k-point, with the atoms relaxed from where r²SCAN left them after a search in PBEsol, and corrected for its size, with r²SCAN's changes of energy in a larger supercell of 128 atoms", "program": "Our DFT code, after the semilocal runs in VASP 6.6.1, with our own scripts for the search, the relaxations and the size correction", "known_error": "As it's run here, against 42 measured levels of 3d metals on a site (19 in Si or Ge), this method was 0.23 eV off on average, or 19% of the gap (89% at worst), where guessing mid-gap is 24% off. Any that it didn't find in the gap (7) count as at its edge. That missed our pass mark, since it often mistook the change from one guest to another. It gave no value for 3 more. As it's run here, 27 levels of 3d metals were 0.44 eV from measured ones on average, or 51% of their mean depth. We count that as a miss. Any that it didn't find in the gap (7) count as at its edge. It gave no value for 3 more, which may be the harder ones. The tests of the method as it's run here weren't blind: the calculation, and our rules for which values count, were refined after results on those cases had been seen, though nothing was fitted to them."}, "values": {"host_band_gap_eV": 2.49, "stable_charges": [0, -1], "further_charges_may_be_stable": true, "transition_levels": [{"charges": "0/-1", "above_valence_band_eV": 1.35, "below_conduction_band_eV": 1.14}]}}}, "formation_energy_from_the_elements_in_mid_gap": {"about": "The guest comes from its element at 0 K, and any atom that it replaces returns to its own, so no compound limits their chemical potentials. The Fermi level is in the middle of HSE06's gap, and each method has its own lowest charge there. The elements have r²SCAN's structures and magnetic orders in each method, but for weak moments and moves worth under 0.05 eV, and any change that r²SCAN found in a larger supercell is added in each. Unless it's noted otherwise, the r²SCAN and rev-vdW-DF2 values are VASP's, shifted by our DFT code's difference from it on single points in r²SCAN. The HSE06 value comes from the same code and supercells as its levels, with no dispersion forces. The rev-vdW-DF2 value comes from single points in VASP on r²SCAN's structures and spins, at each charge within 0.5 eV of the lowest in r²SCAN. HSE06's and rev-vdW-DF2's formation energies haven't been checked against measurements. HSE06's value rests on elemental Fe, and a hybrid is poorly suited to a magnetic metal.", "r²SCAN": {"program": "VASP, shifted towards our DFT code", "charge": 0, "energy_eV": 2.1}, "HSE06": {"program": "our DFT code", "charge": 0, "energy_eV": 1.76, "by_charge_with_fermi_level_at_valence_band_top_eV": {"0": 1.76, "−1": 2.94}}, "rev-vdW-DF2": {"program": "VASP, shifted towards our DFT code", "charge": 0, "energy_eV": 2.39}, "agreement": {"on_the_sign": "they agree", "spread_eV": 0.63, "spread_as_percent_of_the_mean_size": 30}}, "explaining_quantities": {"about": "These are for the first supercell, and the charges that came out stable, except those whose energy is only an estimate. Each functional relaxes from the last one's structure, and stops once it's predicted to gain under 8 meV more (16 in r²SCAN, after its first step), so distances may be a few hundredths of an Å off its own minimum, or still the last one's. One k-point can split bonds that should be equal, by as much as 6% for a soft centre in a narrow gap, and so a splitting of that size doesn't show a real distortion. A guest's move off its site may be false too. Orbitals are Kohn–Sham ones at the supercell's one k-point, which misses the band edges, and count from that functional's own valence-band top with no correction for the cell's charge, so they aren't transition levels. The nearest atoms needn't all be bonded.", "host_band_edges_on_r²SCAN's_structure_with_the_mean_potentials_aligned": {"r²SCAN": {"valence_band_top_eV": 0.0, "conduction_band_bottom_eV": 1.93}, "HSE06": {"valence_band_top_eV": -0.3, "conduction_band_bottom_eV": 1.98}}, "host_static_permittivity_in_r²SCAN_principal_values": [9.5, 9.5, 9.5], "r²SCAN": {"moments_and_shares": "within VASP's atomic spheres", "nearest_atoms_of_the_replaced_atom_Å": {"P": [2.37, 2.37, 2.37, 2.37]}, "by_charge": {"0": {"nearest_atoms_Å": {"P": [2.35, 2.36, 2.36, 2.36]}, "guest_off_its_site_Å": 0.02, "largest_move_of_a_host_atom_Å": 0.03, "the_cell's_moment_μB": 5, "moment_on_the_guest_μB": 3.61, "highest_filled_orbital": {"eV": 0.17, "percent_on_the_guest": 17}, "lowest_empty_orbital": {"eV": 1.24, "percent_on_the_guest": 91}}, "-1": {"nearest_atoms_Å": {"P": [2.35, 2.35, 2.36, 2.36]}, "guest_off_its_site_Å": 0.02, "largest_move_of_a_host_atom_Å": 0.04, "the_cell's_moment_μB": 4, "moment_on_the_guest_μB": 3.25, "highest_filled_orbital": {"eV": 1.17, "percent_on_the_guest": 93}, "lowest_empty_orbital": {"eV": 1.99, "percent_on_the_guest": 93}}}}, "HSE06": {"moments_and_shares": "Hirshfeld's and Voronoi's, in our DFT code", "nearest_atoms_of_the_replaced_atom_Å": {"P": [2.37, 2.37, 2.37, 2.37]}, "by_charge": {"0": {"nearest_atoms_Å": {"P": [2.37, 2.37, 2.37, 2.37]}, "guest_off_its_site_Å": 0.02, "largest_move_of_a_host_atom_Å": 0.02, "the_cell's_moment_μB": 5, "moment_on_the_guest_μB": 3.89, "highest_filled_orbital": {"eV": 0.02, "percent_on_the_guest": 5}, "lowest_empty_orbital": {"eV": 1.97, "percent_on_the_guest": 55}}, "-1": {"nearest_atoms_Å": {"P": [2.38, 2.38, 2.39, 2.39]}, "guest_off_its_site_Å": 0.02, "largest_move_of_a_host_atom_Å": 0.04, "the_cell's_moment_μB": 4, "moment_on_the_guest_μB": 3.5, "highest_filled_orbital": {"eV": 0.3, "percent_on_the_guest": 12}, "lowest_empty_orbital": {"eV": 2.86, "percent_on_the_guest": 13}}}}, "DD-RSH-CAM": {"moments_and_shares": "Hirshfeld's and Voronoi's, in our DFT code", "nearest_atoms_of_the_replaced_atom_Å": {"P": [2.37, 2.37, 2.37, 2.37]}, "by_charge": {"0": {"nearest_atoms_Å": {"P": [2.4, 2.4, 2.4, 2.41]}, "guest_off_its_site_Å": 0.02, "largest_move_of_a_host_atom_Å": 0.04, "the_cell's_moment_μB": 5, "moment_on_the_guest_μB": 4.29, "highest_filled_orbital": {"eV": -0.05, "percent_on_the_guest": 2}, "lowest_empty_orbital": {"eV": 2.62, "percent_on_the_guest": 46}}, "-1": {"nearest_atoms_Å": {"P": [2.42, 2.42, 2.43, 2.43]}, "guest_off_its_site_Å": 0.01, "largest_move_of_a_host_atom_Å": 0.06, "the_cell's_moment_μB": 4, "moment_on_the_guest_μB": 3.74, "highest_filled_orbital": {"eV": 0.2, "percent_on_the_guest": 8}, "lowest_empty_orbital": {"eV": 3.13, "percent_on_the_guest": 3}}}}}, "structure": {"host": {"relaxed_in": "r²SCAN", "relaxed_by": "our DFT code", "cell": {"a": 5.478}, "sites": [["Al", "4a", 0, 0, 0], ["P", "4c", 0.25, 0.25, 0.25]], "starting_structure": "a measured one from the Crystallography Open Database"}, "defect_in_r²SCAN": {"supercell_vectors_Å": [[-8.218, 0.0, 8.218], [0.0, 8.218, 8.218], [-8.218, 8.218, 0.0]], "the_16_nearest_atoms_from_the_guest_by_charge_Å": {"0": [["P", -1.35, 1.37, -1.35], ["P", 1.35, 1.38, 1.35], ["P", 1.37, -1.35, -1.37], ["P", -1.37, -1.35, 1.37], ["Al", 2.74, -2.73, 0.0], ["Al", 0.0, -2.73, 2.74], ["Al", 2.74, 0.02, 2.73], ["Al", 0.0, -2.72, -2.75], ["Al", -2.75, -2.72, -0.01], ["Al", -2.74, 0.02, -2.74], ["Al", -2.74, 0.03, 2.74], ["Al", 2.74, 0.03, -2.74], ["Al", -0.01, 2.75, 2.73], ["Al", 0.0, 2.75, -2.73], ["Al", 2.73, 2.75, -0.01], ["Al", -2.74, 2.75, 0.01]], "-1": [["P", 1.37, -1.34, -1.36], ["P", -1.38, -1.34, 1.35], ["P", 1.36, 1.37, 1.35], ["P", -1.37, 1.36, -1.35], ["Al", -0.03, -2.71, 2.72], ["Al", 0.02, -2.71, -2.72], ["Al", 2.73, -2.72, -0.02], ["Al", -0.02, 2.73, -2.72], ["Al", 0.01, 2.73, 2.72], ["Al", 2.73, 0.03, 2.73], ["Al", -2.74, -2.72, 0.02], ["Al", -2.73, 0.03, -2.73], ["Al", 2.73, 0.0, -2.73], ["Al", 2.72, 2.74, 0.02], ["Al", -2.72, 2.74, -0.02], ["Al", -2.74, 0.0, 2.73]]}}}, "notes": {"on all the methods": ["Charges from +3 to −3 were calculated, in a supercell of 54 atoms whose images lie 11.6 Å apart. There, at one mean-value k-point, away from Γ, VASP relaxed 61 defect structures with PBEsol, and then, with r²SCAN, the best at each charge that the defect held. A relaxation stops, often at its first step in the second functional, once it is predicted to gain under 4 meV more in the first or 8 meV in the second (16 after its first step), and that gain is counted. One that runs out of steps may have up to 50 meV left. The size correction (after Kumagai and Oba) uses a static permittivity of 9.5. Of the structures in PBEsol, 28 began from random distortions, at charges of +2, +1, 0, −1 and −2. Where PBEsol left other forms near the best there, the lowest few were relaxed in r²SCAN too. That stage found no clearly lower state that is counted.", "Only the nearest neighbours are listed, so longer bonds may be left out.", "Every value leaves out spin–orbit coupling, which in r²SCAN narrows the host's gap by 0.02 eV (1%).", "The host was relaxed with its symmetry kept. On a coarser k-mesh that both codes took, VASP's gap with the supercell's PAW files differs from our DFT code's in HSE06 by +0.004 eV (+0.2%), and in DD-RSH-CAM by +0.014 eV (+0.6%).", "DD-RSH-CAM's share of exact exchange comes from the electronic permittivity in r²SCAN, and wasn't made self-consistent. Fitted to the screening in the random-phase approximation on r²SCAN's bands, its inverse range is 1.23 Å⁻¹.", "The search can still miss a lower structure. In 91 settled defects of a random sample, twelve further random starting structures at each charge that they held lowered the least energy at some Fermi level by over 0.1 eV in 11, in r²SCAN's first supercell. The median of those falls was 0.4 eV (17% of the gap), and the largest 1.9 eV. Counting unstable charges too, 27 of 424 states fell by over 0.1 eV. This record's values include no such further random structures.", "To scale any error here, 0.1 eV is 4.4% of this crystal's gap in HSE06. The tests and other runs of ours that the methods' notes cite mostly used earlier builds of the programs."], "on r²SCAN": ["Aligned by the mean electrostatic potential, HSE06's valence-band top lies 0.30 eV below r²SCAN's, and its conduction-band bottom 0.05 eV above r²SCAN's, whose gap is 1.93 eV with the supercell's settings. Unless it is said below, a deep level stays put while those edges move, so its depth changes by that edge's shift.", "With r²SCAN, VASP also relaxed the states that are stable or nearly so in a larger supercell, of 128 atoms whose images lie 15.5 Å apart, and corrected them likewise. That changed their energies by −0.06 eV at +2, 0.00 eV at 0 and 0.00 eV at −1. The results include those changes, while the structures and the relaxation that follows a capture are the first cell's. Any other charge takes the change of the nearest one that was repeated.", "No positive state was found to be stable in the gap (though the crossing (+2/0) lies only 0.07 eV inside the valence band).", "At a charge of −1, with four unpaired electrons and 94% of the atoms' spin on one Fe, it has 4 P at 2.35 Å, where Al had 4 P at 2.37 Å. At a charge of 0, with five unpaired electrons and 88% of the atoms' spin on one Fe, it has 4 P at 2.36 Å, where Al had 4 P at 2.37 Å.", "Of that relaxation, 0.06 eV is the correction for the cell's size, mostly for the ions' polarisation beyond it. The motion and its forces are only those within the cell. They relax too little within the cell for the phonons' energy to be told from noise, but by a classical estimate the band is 0.18 eV wide at half its height at 300 K. As it came, that energy is 49 meV, for a Huang–Rhys factor of 2.4, which is only for information. The two states' parabolas cross 4.3 eV up, which is the classical barrier to capture without light. Any error in HSE06's gap passes into these energies. This isn't the light of a transition within Fe's own d or f shells, which wasn't calculated. With so little relaxation the barrier can't be told from noise either. In our tests of an earlier version of this method in GaN, emission peaks were 0.15 to 0.9 eV too low, or 4 to 26% of its gap.", "Where Fe has a partly filled d or f shell, its levels are less sure, since r²SCAN misplaces such a shell. At a charge of +3 a state with four unpaired electrons lay lowest in PBEsol, but had some of its charge in a band. So the one that was kept, with two unpaired electrons, may be an excited state, and that charge more stable than it seems.", "These further numbers aren't settled. A state at a charge of +1 isn't counted, since a carrier is too loosely held for this method to be trusted on its energy. If it is counted, then by r²SCAN's own states, at +3, +2, +1, 0, −1, −2 and −3, (+1/0) lies 0.07 eV above the valence-band top. A carrier in a wide orbital is counted from its band edge there, and moves with it from r²SCAN to HSE06. The energy of so spread a hole depends on the cell. At its one k-point, the perfect crystal's highest filled level lies 0.07 eV below the valence-band top.", "These numbers aren't settled, and are only for information. With the Fermi level at the valence-band top, the formation energy came out at 2.38 eV at a charge of +3.", "With the Fermi level at the valence-band top, the formation energy is 9.41 eV at a charge of −3. By these runs that charge is never stable, and in a larger cell the defect may not keep it.", "At a charge of +2, where it isn't stable, the last carriers may be the band's own, which only so small a cell holds near the defect.", "The chemical potentials rest on energies at 0 K in r²SCAN, by our DFT code, of the elements, the host and any competing phases, each relaxed within its symmetry and searched for lower magnetic states in small cells. Those phases were picked from lists of known and predicted crystals by earlier calculations and learned potentials' estimates, so one may have been missed. Unmeasured cells that seem to be only the host with a little of the guest weren't counted.", "The formation energy depends only on the difference between the two chemical potentials, and other pairs may give the same."], "on HSE06": ["Our DFT code then relaxed the perfect cell and eight of the defect's structures in HSE06, on the same lattice. The perfect cell's atoms hardly moved. The valence-band top is the perfect cell's highest level, moved by HSE06's step from its k-point to the true top, and the gap of 2.3 eV is HSE06's by our DFT code.", "At each structure's end our DFT code searched for a lower electronic state, with the net spin free. The atoms were held in that search, so it can miss a state that is lower only once they have moved. For the states that count it found none more than 0.03 eV lower.", "With r²SCAN, VASP also relaxed the states that are stable or nearly so in a larger supercell, of 128 atoms whose images lie 15.5 Å apart, and corrected them likewise. That changed their energies by −0.06 eV at +2, 0.00 eV at 0 and 0.00 eV at −1. HSE06 wasn't run in that cell, and its energies at those charges are given the same changes. Any other charge takes the change of the nearest one that was repeated.", "As the Fermi level rises through the gap, the defect's charge goes from 0 to −1. (0/−1) lies 1.18 eV above the valence-band top and 1.11 eV below the conduction-band bottom. No positive state was found to be stable in the gap (though the crossing (+2/0) lies only 0.22 eV inside the valence band).", "At a charge of −1, with four unpaired electrons and 88% of the atoms' spin on one Fe, it has 4 P at 2.38 Å, where Al had 4 P at 2.37 Å. At a charge of 0, with five unpaired electrons and 78% of the atoms' spin on one Fe, it has 4 P at 2.37 Å, where Al had 4 P at 2.37 Å.", "In HSE06 some of the charge is in a band at a charge of +3 and −3, so those are left out.", "The defect's own relaxation in HSE06 gained 0.03 eV at +2, 0.01 eV at 0, 0.03 eV at −1 and 0.03 eV at −2.", "At a charge of −1 the defect can capture a hole from the valence-band top, which frees 1.18 eV. The atoms then move, by 0.6 amu^½ Å in mass-weighted distance, and give 0.16 eV to phonons, so the emission peaks at 1.02 eV. Of that relaxation, 0.06 eV is the correction for the cell's size, mostly for the ions' polarisation beyond it. The motion and its forces are only those within the cell. By the forces that set off that motion, the phonons' mean energy is 50 meV, and so the Huang–Rhys factor is 3.1. That makes the band 0.21 eV wide at half its height in the cold, and 0.24 eV at 300 K. The two states' parabolas cross 1.7 eV up, which is the classical barrier to capture without light. Any error in HSE06's gap passes into these energies. Stiff modes rule the phonons' mean energy, so the Huang–Rhys factor is a lower bound. This isn't the light of a transition within Fe's own d or f shells, which wasn't calculated. This hybrid's light, as it's calculated here, wasn't checked against measurement.", "Where Fe has a partly filled d or f shell, its levels are less sure, since its starting structures and spins come from semilocal functionals, and a hybrid too can misplace such a shell.", "These further numbers aren't settled. A state at a charge of +1 isn't counted, since a carrier is held only weakly or loosely, and a distortion that wasn't calculated might trap it. If it is counted, then by HSE06's own states, at +3, +2, +1, 0, −1, −2 and −3, (+1/0) lies 0.07 eV above the valence-band top. The energy of so spread a hole depends on the cell. At its one k-point, the perfect crystal's highest filled level lies 0.12 eV below the valence-band top, and the hole gains up to 0.12 eV by exchange with itself."], "on DD-RSH-CAM": ["Our DFT code then relaxed the perfect cell and eight of the defect's structures in DD-RSH-CAM, on the same lattice. The perfect cell's atoms hardly moved. The valence-band top is the perfect cell's highest level, moved by DD-RSH-CAM's step from its k-point to the true top, and the gap of 2.5 eV is DD-RSH-CAM's by our DFT code. DD-RSH-CAM's share of exact exchange falls from 100% at short range to 14% at long range, which is the inverse of the crystal's electronic permittivity, and is half way between at 0.4 Å.", "At each structure's end our DFT code searched for a lower electronic state, with the net spin free. The atoms were held in that search, so it can miss a state that is lower only once they have moved. For the states that count it found none more than 0.03 eV lower.", "With r²SCAN, VASP also relaxed the states that are stable or nearly so in a larger supercell, of 128 atoms whose images lie 15.5 Å apart, and corrected them likewise. That changed their energies by −0.06 eV at +2, 0.00 eV at 0 and 0.00 eV at −1. DD-RSH-CAM wasn't run in that cell, and its energies at those charges are given the same changes. Any other charge takes the change of the nearest one that was repeated.", "No positive state was found to be stable in the gap.", "That puts (0/−1) 0.74 eV below HSE06's conduction-band bottom.", "At a charge of −1, with four unpaired electrons and 94% of the atoms' spin on one Fe, it has 4 P at 2.43 Å, where Al had 4 P at 2.37 Å. At a charge of 0, with five unpaired electrons and 86% of the atoms' spin on one Fe, it has 4 P at 2.40 Å, where Al had 4 P at 2.37 Å.", "In DD-RSH-CAM some of the charge is in a band at a charge of +3, +2, −2 and −3, so those are left out.", "The defect's own relaxation in DD-RSH-CAM gained 0.04 eV at 0 and 0.12 eV at −1.", "Of that relaxation, 0.06 eV is the correction for the cell's size, mostly for the ions' polarisation beyond it. The motion and its forces are only those within the cell. By the forces that set off that motion, the phonons' mean energy is 51 meV, and so the Huang–Rhys factor is 3.9. That makes the band 0.24 eV wide at half its height in the cold, and 0.27 eV at 300 K. The two states' parabolas cross 1.7 eV up, which is the classical barrier to capture without light. Any error in DD-RSH-CAM's gap passes into these energies. Stiff modes rule the phonons' mean energy, so the Huang–Rhys factor is a lower bound. This isn't the light of a transition within Fe's own d or f shells, which wasn't calculated. This hybrid's light, as it's calculated here, wasn't checked against measurement.", "Where Fe has a partly filled d or f shell, its levels are less sure, since its starting structures and spins come from semilocal functionals, and a hybrid too can misplace such a shell.", "These further numbers aren't settled. A state at a charge of +1 isn't counted, since a carrier is held only weakly or loosely, and a distortion that wasn't calculated might trap it. If it is counted, then by DD-RSH-CAM's own states, at +3, +2, +1, 0, −1, −2 and −3, (+1/0) lies 0.13 eV above the valence-band top. The energy of so spread a hole depends on the cell. At its one k-point, the perfect crystal's highest filled level lies 0.12 eV below the valence-band top, and the hole gains up to 0.24 eV by exchange with itself."]}, "run_times": ["HSE06 single point, with a search for lower states, in our DFT code, 2 runs (54 atoms): 108 to 117 s each on 8 vCPUs (AMD EPYC).", "HSE06 relaxation, with a search for lower states, in our DFT code, 9 runs (54 atoms): 38 to 1,687 s each on 8 vCPUs (AMD EPYC, Intel Xeon).", "HSE06 band edges of the host in our DFT code (2 atoms): 19 s on 16 vCPUs (Intel Xeon).", "DD-RSH-CAM single point, with a search for lower states, in our DFT code, 2 runs (54 atoms): 143 to 433 s each on 8 vCPUs (AMD EPYC, Intel Xeon).", "DD-RSH-CAM relaxation, with a search for lower states, in our DFT code, 9 runs (54 atoms): 225 to 9,882 s each on 8 vCPUs (AMD EPYC, Intel Xeon).", "DD-RSH-CAM band edges of the host in our DFT code (2 atoms): 33 s on 16 vCPUs (Intel Xeon).", "HSE06 single point of a reference in our DFT code, 2 runs (1 atoms): 7 to 43 s each on 8 vCPUs (AMD EPYC).", "r²SCAN single point, with a search for lower states, in our DFT code, 3 runs (54 atoms): 83 to 187 s each on 8 vCPUs (Intel Xeon).", "r²SCAN single point of a reference in our DFT code, 2 runs (1 atoms): 3 to 4 s each on 8 vCPUs (AMD EPYC)."]}